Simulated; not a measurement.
{"formula": "KPuO2(AsO4)", "space_group": "P-1", "property": "band gap", "method": {"name": "HSE06, without phonons or spin–orbit coupling", "program": "dft", "known_error": "We have no test on such magnets, and in our tests on four magnetic dioxides of actinides HSE06 missed the measured gap by 0.3 eV on average."}, "notes": ["The least direct gap is taken within one spin.", "Spin–orbit coupling, which is left out, splits a partly filled f shell, and may change this gap markedly.", "Coordinates of k are in the reciprocal axes of the conventional cell.", "The remaining notes are on the crystal's structure and ground state.", "A partly filled 5f shell has several states in r²SCAN, and a calculation can end in one that is up to 0.1 eV per atom above the lowest, with another gap and another ranking of the magnetic orders.", "r²SCAN puts the filled 5f levels of plutonium too high and the empty ones too low, so the real gap may be much wider than r²SCAN's, as it was by 1.5 to 2 eV in our tests of three dioxides.", "r²SCAN can choose the wrong magnetic order, or give one to a crystal that really has none."], "caution": "The crystal's structure or ground state is in some doubt; see the notes after the results.", "values": {"band_gap_eV": 3.39, "gap_type": "between opposite spins", "valence_top_at": "zone-boundary point k = (0.5, −0.5, 0)", "conduction_bottom_at": "zone-boundary point k = (0, 0.5, −0.5)", "least_direct_gap_eV": 3.45, "least_direct_gap_at": "Γ", "band_gap_with_spin_orbit_eV": null}, "structure": {"cell": {"a": 5.701, "b": 5.936, "c": 9.889, "alpha": 94.17, "beta": 97.6, "gamma": 104.02}, "sites": [["K", "2i", 0.1001, 0.4792, 0.7807], ["Pu", "1a", 0, 0, 0], ["Pu", "1h", 0.5, 0.5, 0.5], ["As", "2i", 0.4637, 0.0267, 0.7445], ["O", "2i", 0.1603, 0.297, 0.041], ["O", "2i", 0.1924, 0.4105, 0.423], ["O", "2i", 0.247, 0.8936, 0.1694], ["O", "2i", 0.262, 0.9512, 0.8548], ["O", "2i", 0.4071, 0.2542, 0.666], ["O", "2i", 0.414, 0.7852, 0.6334]], "relaxed_in": "r²SCAN", "starting_structure": "a guess, made by putting other elements into another crystal's structure, and relaxing or resizing it with learned potentials"}, "ground_state": {"method": "r²SCAN", "program": "dft", "energy_above_hull_meV_per_atom": 0, "band_gap_eV": 1.52, "band_gap_with_spin_orbit_eV": 1.39, "magnetic_order": "ferromagnetic", "kind_of_order_is_decided_in_this_method": false}, "notes_on_the_results": {"notes": ["The valence top is in the minority spin, and the conduction bottom in the other.", "HSE06 with spin–orbit coupling isn't set up here for magnets. The change that the coupling makes in r²SCAN would leave a gap of 3.26 eV, but what it does to this partly filled shell there needn't hold in HSE06.", "The remaining notes are on the crystal's structure and ground state.", "The ground state's moments on plutonium are the spins alone, without the orbital moments that spin–orbit coupling brings. The real moments on plutonium, and their order, may be quite different, or they may vanish.", "The magnetic order is undecided, since the lowest states are too close to rank with confidence.", "The gap depends on the order: in r²SCAN and on the same k-points, another state, with opposed spins and no net moment, has a gap that is 0.11 eV wider."]}, "run_times": {"this_property": ["HSE06 single point with band energies, 2 runs (18 atoms, 24 k-points, bands at 5 k-points, spin-polarised): 9.0 to 14 min each on 16 vCPUs (Intel Xeon).", "PBEsol+U single point, 2 runs (18 atoms, 8 k-points, spin-polarised): 36 to 56 s each on 4 vCPUs (Intel Xeon).", "PBEsol+U search for the lowest filling of the orbitals (18 atoms, 8 k-points, spin-polarised, light settings): 2.2 min on 4 vCPUs (Intel Xeon).", "Together these used 6.4 vCPU-hours."]}}